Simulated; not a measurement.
{"subject": "Segregation of Mg in place of Al to the Σ5 (310)[001] symmetric tilt boundary of CuAl2 (θ phase)", "series": ["Guests in place of Al at the Σ5 (310)[001] symmetric tilt boundary of CuAl2 (θ phase), in which the guest changes", "Mg in place of Al at the grain boundaries of CuAl2 (θ phase), in which the boundary changes"], "method": "Plane-wave PAW r²SCAN in our DFT code, at a cutoff of 450 eV, with no spin–orbit coupling, zero-point energy or entropy. The periodic cell has 168 sites and one guest for every 0.91 nm² of the boundary, 9.6 Å from its images. Its size is fixed, and its second boundary, whose atoms are held, is 13.4 Å away. The learned potential PET-MAD proposed forms at the boundary from 66 starts. r²SCAN relaxed 7 of those forms, mostly the likeliest to be lowest. The perfect crystal, in a cell of 96 sites, was searched likewise. Throughout, the perfect crystal included, the guest replaces one Al atom. It may prefer another sort of site, which isn't compared here. A guest beside a vacancy wasn't tried, and a large one may lie lower there. Relaxations ran to 0.015 eV/Å, looser than the program's default, on 4 k-points with a Gaussian smearing of 0.25 eV. Each energy is a single point on 23 k-points, at a smearing of 0.15 eV, with a search for lower electronic states, extrapolated to no smearing. In those the program solves a few k-points and interpolates to the rest, which isn't its default, and the search's trials take a coarser mesh. The other cells' meshes are about as dense. The other methods are such single points on r²SCAN's lowest structures, scaled to their own volume of CuAl2: PBEsol (360 eV, lengths × 1.0011) and RPBE (360 eV, lengths × 1.0199). Neighbours are an element's atoms up to 1.25 times as far as its nearest. A Bader charge is left out where the program warned that the basins are ill-defined. A segregation energy is a form's energy less that of the guest's lowest form in the perfect crystal, so a negative one means that the boundary binds it. Whether the guest would dissolve or precipitate isn't tested.", "known_errors": "In our tests on 6 cases in conducting compounds, twice the area moved the lowest segregation energy by 0.03 eV on average (3% of the mean size, and at most 0.05 eV), and the change in the work of separation by 0.02 eV on average (2% of the mean size, and at most 0.03 eV). Harder searches on other potentials found a form over 0.05 eV lower, in the bulk or at the boundary, in 1 of 20 random cases, and on the faces in 1 of 20. The wider cells were of NiAl, RuAl and TiN, the searches were in those, ZrN and TaN, and neither had a silicide or an antisite.", "lab_check": "Too few measurements could be compared to pass or fail our segregation energies in conducting compounds. Against the only one, a loosely measured free energy in NiAl, r²SCAN bound the guest too strongly, by 438% of the measured size.", "clean_boundary": {"method": "r²SCAN", "crystal": "θ phase", "sigma": 5, "disorientation_deg": 36.87, "energy_J_m2": 0.273, "excess_volume_A": 0.07, "work_of_separation_J_m2": 2.49, "roomiest_hole_radius_A": 1.96, "roomiest_hole_radius_in_the_bulk_A": 1.85, "repeat_in_coincidence_cells": 1, "found_by": "A search of 829 trials on interatomic potentials, ranked by the learned PET-MAD, varied the grains' slide, the boundary's number of atoms and its repeat, at the crystal's composition. r²SCAN relaxed the lowest candidates, and this is the lowest of those that ended soundly, or the simplest that ties with it."}, "in_the_perfect_crystal": [{"form": "in place of Al", "r²SCAN": {"site_without_the_guest": {"neighbours": "4 Cu at a mean 2.56 Å and 11 Al at a mean 3.04 Å", "Voronoi_volume_A3": 15.6}, "guest_to_neighbours_A": {"Cu": [2.63, 2.63, 2.63, 2.63], "Al": [2.85, 2.92, 2.92, 3.04, 3.04, 3.04, 3.04, 3.17, 3.17, 3.24, 3.24]}, "guest_Voronoi_volume_A3": 16.4, "largest_move_of_the_host_A": 0.22, "guest_Bader_charge_e": 1.58}}], "at_the_boundary": [{"form": "in place of Al, on the plane (the roomiest site)", "such_places_per_nm2": 2.2, "r²SCAN": {"site_without_the_guest": {"neighbours": "7 Al at a mean 2.88 Å and 4 Cu at a mean 2.83 Å", "Voronoi_volume_A3": 17.2}, "guest_to_neighbours_A": {"Al": [2.76, 2.78, 2.95, 2.95, 3.0, 3.02, 3.04, 3.27, 3.28, 3.36, 3.36], "Cu": [2.89, 2.89, 2.91, 2.91]}, "guest_Voronoi_volume_A3": 18.1, "largest_move_of_the_host_A": 0.22, "guest_Bader_charge_e": 1.57, "segregation_energy_eV": -0.41}}, {"form": "in place of Al, on the plane", "such_places_per_nm2": 2.2, "r²SCAN": {"site_without_the_guest": {"neighbours": "6 Cu at a mean 2.66 Å and 11 Al at a mean 3.20 Å", "Voronoi_volume_A3": 16.2}, "guest_to_neighbours_A": {"Cu": [2.67, 2.68, 2.74, 2.74, 2.76, 2.76], "Al": [2.99, 3.0, 3.01, 3.02, 3.02, 3.03, 3.05, 3.44, 3.44, 3.51, 3.51]}, "guest_Voronoi_volume_A3": 16.7, "largest_move_of_the_host_A": 0.11, "guest_Bader_charge_e": 1.59, "segregation_energy_eV": -0.22}}, {"form": "in place of Al, 1.5 Å from the plane", "such_places_per_nm2": 4.39, "r²SCAN": {"site_without_the_guest": {"neighbours": "4 Cu at a mean 2.59 Å and 11 Al at a mean 3.04 Å", "Voronoi_volume_A3": 15.9}, "guest_to_neighbours_A": {"Cu": [2.65, 2.65, 2.71, 2.72], "Al": [2.91, 2.91, 2.95, 2.95, 2.96, 3.03, 3.06, 3.07, 3.18, 3.33, 3.36]}, "guest_Voronoi_volume_A3": 16.9, "largest_move_of_the_host_A": 0.33, "guest_Bader_charge_e": 1.58, "segregation_energy_eV": -0.17}}, {"form": "in place of Al, 1.6 Å from the plane", "such_places_per_nm2": 4.39, "r²SCAN": {"site_without_the_guest": {"neighbours": "4 Cu at a mean 2.53 Å and 11 Al at a mean 3.10 Å", "Voronoi_volume_A3": 16.0}, "guest_to_neighbours_A": {"Cu": [2.6, 2.61, 2.62, 2.62], "Al": [2.88, 3.06, 3.06, 3.07, 3.07, 3.08, 3.09, 3.09, 3.2, 3.21, 3.31]}, "guest_Voronoi_volume_A3": 16.8, "largest_move_of_the_host_A": 0.19, "guest_Bader_charge_e": 1.57, "segregation_energy_eV": -0.11}}, {"form": "in place of Al, 2.2 Å from the plane", "such_places_per_nm2": 4.39, "r²SCAN": {"site_without_the_guest": {"neighbours": "4 Cu at a mean 2.56 Å and 10 Al at a mean 3.02 Å", "Voronoi_volume_A3": 15.7}, "guest_to_neighbours_A": {"Cu": [2.64, 2.64, 2.65, 2.65], "Al": [2.84, 2.95, 2.95, 3.0, 3.04, 3.04, 3.05, 3.06, 3.19, 3.32, 3.43]}, "guest_Voronoi_volume_A3": 16.6, "largest_move_of_the_host_A": 0.22, "guest_Bader_charge_e": 1.57, "segregation_energy_eV": -0.09}}, {"form": "in place of Al, 2.3 Å from the plane", "such_places_per_nm2": 4.39, "r²SCAN": {"site_without_the_guest": {"neighbours": "4 Cu at a mean 2.53 Å and 9 Al at a mean 2.99 Å", "Voronoi_volume_A3": 15.4}, "guest_to_neighbours_A": {"Cu": [2.6, 2.6, 2.61, 2.61], "Al": [2.72, 2.89, 2.89, 2.93, 3.1, 3.1, 3.14, 3.15, 3.22, 3.25, 3.26]}, "guest_Voronoi_volume_A3": 16.1, "largest_move_of_the_host_A": 0.2, "guest_Bader_charge_e": 1.57, "segregation_energy_eV": 0.06}}, {"form": "in place of Al, on the plane (the tightest site)", "such_places_per_nm2": 2.2, "r²SCAN": {"site_without_the_guest": {"neighbours": "4 Cu at a mean 2.38 Å and 9 Al at a mean 2.93 Å", "Voronoi_volume_A3": 13.7}, "guest_to_neighbours_A": {"Cu": [2.45, 2.45, 2.45, 2.46], "Al": [2.76, 2.76, 2.85, 2.85, 3.02, 3.02, 3.03, 3.17, 3.17]}, "guest_Voronoi_volume_A3": 14.5, "largest_move_of_the_host_A": 0.19, "guest_Bader_charge_e": 1.56, "segregation_energy_eV": 0.37}}], "lowest_form": {"segregation_energy_eV": {"r²SCAN": -0.41, "PBEsol": -0.38, "RPBE": -0.36}, "agreement": "The methods agree on the sign. In r²SCAN, PBEsol and RPBE the boundary binds the guest. They span 0.05 eV, or 12% of the largest.", "second_code": "On the same structures and the relaxations' k-points, VASP's r²SCAN differs from our DFT code's by +0.006 eV, or 1.5% of the value."}, "cohesion": {"method": "The cell is parted at a cut whose work is within 3% of the least that was found for the clean boundary, by 13 Å of vacuum, with a dipole correction, and relaxed. The change in the work of separation is the guest's energy on the faces less that in its lowest form at the boundary (Rice and Wang's measure), so a positive one strengthens it and a negative one embrittles it. This is ideal brittle parting, with no plasticity, and it matters only as far as the guest gathers there. r²SCAN relaxed 7 of the potential's forms on the faces.", "lab_check": "Too few measurements could be compared to pass or fail our changes to cohesion in conducting compounds. r²SCAN had the right sign for 0 of 2 guests that mechanical tests find to strengthen NiAl's boundaries, or for 2 of 2 with the guest left where the cut finds it. No other compound was checked.", "with_the_guest_in_its_lowest_form_on_or_just_under_either_face": {"form": "in place of Al, 0.2 Å beyond the outermost plane of a face that ends in Al and Cu", "r²SCAN": {"site_without_the_guest": {"neighbours": "2 Cu at a mean 2.58 Å and 4 Al at a mean 2.70 Å"}, "guest_off_that_site_A": 0.61, "guest_to_neighbours_A": {"Cu": [2.71, 2.71], "Al": [2.82, 2.82, 3.17, 3.17, 3.2, 3.28, 3.28]}, "largest_move_of_the_host_A": 0.12, "guest_Bader_charge_e": 1.34, "change_in_work_function_eV": -0.15, "segregation_energy_eV": -0.32}, "change_in_work_of_separation_eV_per_guest": {"r²SCAN": 0.09, "PBEsol": -0.07, "RPBE": 0.06}, "at_this_coverage": {"r²SCAN": {"J_m2": 0.02, "percent_of_the_clean_work": 0.6}}, "agreement": "The methods disagree on the sign. In PBEsol it lowers the work of separation of the boundary. In r²SCAN and RPBE it raises the work of separation of the boundary. They span 0.16 eV, or 178% of the largest."}, "with_the_guest_left_where_that_cut_finds_it": {"form": "in place of Al, 0.3 Å beneath the outermost plane of a face that ends in Al and Cu, though open to the vacuum", "r²SCAN": {"site_without_the_guest": {"neighbours": "2 Cu at a mean 2.57 Å and 8 Al at a mean 2.93 Å"}, "guest_to_neighbours_A": {"Al": [2.72, 2.72, 2.88, 3.06, 3.07, 3.22, 3.23, 3.36], "Cu": [2.78, 2.78]}, "largest_move_of_the_host_A": 0.17, "change_in_work_function_eV": 0.0, "segregation_energy_eV": -0.27}, "change_in_work_of_separation_eV_per_guest": {"r²SCAN": 0.14, "PBEsol": 0.06, "RPBE": 0.12}, "at_this_coverage": {"r²SCAN": {"J_m2": 0.02, "percent_of_the_clean_work": 1.0}}, "agreement": "The methods agree on the sign. In r²SCAN, PBEsol and RPBE it raises the work of this parting, which isn't the easiest. They span 0.08 eV, or 57% of the largest."}}, "structure": {"about": "The lowest form at the boundary, relaxed in r²SCAN, in Å, from the guest outwards. The boundary is normal to z.", "cell": [[9.599, 0.0, 0.0], [-2.4, 9.489, 0.0], [0.0, 0.0, 26.702]], "atoms": "Mg 0.00 0.00 0.00; Al -2.47 1.24 0.00; Al 2.37 1.45 0.00; Cu 1.13 1.73 2.02; Cu 1.13 1.73 -2.02; Cu -1.23 1.72 2.00; Cu -1.23 1.72 -2.00; Al -0.04 -2.50 -1.56; Al -0.04 -2.51 1.56; Al 2.32 -1.91 0.00; Al -0.06 3.02 -0.01; Al -2.40 -1.87 0.00; Al 2.35 -0.49 2.23; Al 2.35 -0.49 -2.23; Al -2.43 -0.49 2.26; Al -2.43 -0.50 -2.27; Al -0.04 0.15 3.60; Al -0.04 0.15 -3.61; Cu 1.17 -4.18 0.00; Cu -1.26 -4.16 0.00; Cu 3.58 1.72 2.01; Cu 3.59 1.72 -2.02; Cu 1.16 -2.11 3.79; Cu 1.16 -2.11 -3.80; Cu -1.24 -2.11 3.79; Cu -3.67 1.71 -2.00; Cu -1.24 -2.11 -3.80; Cu -3.68 1.71 2.00; Al 4.69 0.10 0.00; Al -0.05 3.34 3.53; Al -0.04 3.34 -3.54; Al 2.36 3.93 1.67; Al 2.36 3.93 -1.67; Al -2.45 3.90 1.68; Al -2.45 3.90 -1.68; Al 2.37 -3.78 2.26; Al 2.38 -3.78 -2.26; Al -2.47 -3.77 2.25; Al -2.46 -3.78 -2.26; Al 2.35 1.97 4.23; Al 2.36 1.97 -4.23; Al -2.44 1.96 4.22; Al -2.44 1.96 -4.23; Cu 3.55 -4.10 0.00; Cu -3.65 -4.07 0.00; Al 4.75 -2.32 1.50; Al 4.75 -2.32 -1.51; Cu 3.56 -2.10 3.78; Cu 3.56 -2.10 -3.79; Cu -3.65 -2.10 3.78; Cu -3.64 -2.10 -3.79; Al -4.84 3.05 0.00; Al 2.37 -0.48 5.37; Al 2.37 -0.48 -5.38; Al -2.43 -0.48 5.37; Al -2.43 -0.48 -5.38; Al -0.04 -4.34 4.10; Al -0.04 -4.34 -4.10; Al 4.75 0.15 3.62; Al 4.76 0.15 -3.62; Al -0.03 1.38 5.99; Al -0.03 1.38 -6.00; Al -0.03 -1.83 6.05; Al -0.03 -1.83 -6.06; Al -4.84 3.34 -3.54; Al -4.84 3.34 3.54; Cu 1.16 3.63 5.75; Cu 1.16 3.63 -5.75; Cu -1.24 3.62 5.75; Cu -1.24 3.62 -5.75; Al 2.36 -3.62 5.47; Al 2.36 -3.62 -5.47; Al -2.44 -3.63 5.47; Al -2.44 -3.63 -5.47; Al 4.76 -4.33 4.10; Al 4.76 -4.33 -4.10; Cu 3.56 3.63 5.74; Cu 3.56 3.63 -5.75; Cu -3.64 3.63 5.74; Cu 1.18 -0.20 7.61; Cu -3.63 3.62 -5.75; Cu -1.22 -0.20 7.61; Cu 1.18 -0.20 -7.62; Cu -1.22 -0.20 -7.62; Al -4.83 1.38 6.00; Al -4.83 1.38 -6.01; Al 4.76 -1.83 6.05; Al 4.77 -1.83 -6.05; Al 2.37 2.05 7.35; Al 2.37 2.05 -7.36; Al -2.43 2.05 7.35; Al -2.43 2.05 -7.36; Cu 3.58 -0.19 7.61; Cu 3.58 -0.20 -7.62; Cu -3.62 -0.20 7.61; Al -0.03 -4.23 7.30; Cu -3.62 -0.20 -7.62; Al -0.03 -4.23 -7.31; Al 2.38 -2.43 7.88; Al 2.38 -2.43 -7.89; Al -2.42 -2.43 7.88; Al -2.42 -2.44 -7.89; Al -0.03 3.91 7.98; Al -0.02 3.91 -7.98; Al -0.01 1.47 9.13; Al -0.02 1.47 -9.14; Al -0.02 -1.72 9.27; Al -0.02 -1.72 -9.28; Al 4.78 -4.22 7.30; Al 4.77 -4.22 -7.30; Al -4.83 3.91 7.98; Al 2.38 0.09 9.83; Al -4.83 3.91 -7.98; Al -2.42 0.09 9.83; Al 2.38 0.09 -9.84; Al -2.42 0.09 -9.84; Cu 1.18 -3.95 9.56; Cu -1.21 -3.95 9.56; Cu 1.18 -3.95 -9.57; Cu -1.21 -3.95 -9.57; Al -4.81 1.47 9.13; Al -4.81 1.47 -9.14; Al 2.39 3.28 9.73; Al -2.41 3.28 9.73; Al 2.38 3.28 -9.74; Al -2.42 3.28 -9.74; Al 4.78 -1.72 9.27; Al 4.78 -1.72 -9.28; Cu 3.59 -3.95 9.56; Cu 3.59 -3.95 -9.57; Cu -3.62 -3.95 9.56; Cu -3.62 -3.95 -9.57; Cu 1.21 1.72 11.36; Cu -1.24 1.72 11.36; Cu 1.21 1.72 -11.37; Cu -1.24 1.72 -11.37; Al 2.39 -2.30 11.10; Al -2.41 -2.30 11.10; Al 2.39 -2.30 -11.11; Al -2.41 -2.30 -11.11; Al -0.01 -0.47 11.71; Al -0.01 -0.47 -11.71; Al -0.01 3.92 11.07; Al -0.01 3.92 -11.08; Cu 3.56 1.72 11.36; Cu 3.56 1.72 -11.37; Cu -3.59 1.72 11.36; Cu -3.59 1.72 -11.37; Al -0.01 -3.71 11.83; Al -0.01 -3.71 -11.84; Al 4.79 -0.47 11.71; Al 4.79 -0.47 -11.71; Al -4.81 3.92 11.08; Al -4.81 3.92 -11.08; Al 4.79 -3.71 11.83; Al 4.79 -3.71 -11.84; Al -0.01 2.20 13.35; Cu 1.19 -1.97 13.35; Cu -1.22 -1.97 13.35; Al 2.39 0.37 13.35; Al -2.41 0.37 13.35; Cu 3.58 -1.97 13.35; Cu -3.61 -1.97 13.35; Al 2.39 3.36 13.35; Al -2.41 3.36 13.35; Al 2.39 -4.22 13.35; Al -2.41 -4.22 13.35; Al -4.81 2.20 13.35"}, "run_times": ["relaxations with the learned potential PET-MAD, which propose the guest's sites, 3 runs (96 to 168 atoms): 53 to 194 s each on 16 vCPUs (Intel Xeon).", "r²SCAN relaxation in our DFT code, 21 runs (96 to 168 atoms): 84 to 873 s each on 8 vCPUs (AMD EPYC, AMD EPYC 9755, Intel Xeon).", "r²SCAN single point, with a search for lower electronic states, in our DFT code, 2 runs (96 atoms): 288 to 375 s each on 8 vCPUs (AMD EPYC).", "PBEsol stresses of the perfect crystal, for its lattice, in our DFT code (6 atoms): 51 s on 16 vCPUs (AMD EPYC).", "PBEsol single point, with a search for lower electronic states, in our DFT code, 2 runs (96 atoms): 158 to 177 s each on 8 vCPUs (AMD EPYC).", "RPBE stresses of the perfect crystal, for its lattice, in our DFT code (6 atoms): 49 s on 16 vCPUs (AMD EPYC).", "RPBE single point, with a search for lower electronic states, in our DFT code, 2 runs (96 atoms): 138 to 222 s each on 8 vCPUs (AMD EPYC).", "r²SCAN single point, with a search for lower electronic states, in our DFT code, 9 runs (168 atoms): 439 to 2,387 s each on 16 vCPUs (AMD EPYC, AMD EPYC 9755, Intel Xeon).", "PBEsol single point, with a search for lower electronic states, in our DFT code, 3 runs (168 atoms): 178 to 670 s each on 16 vCPUs (AMD EPYC, AMD EPYC 9R45, Intel Xeon).", "RPBE single point, with a search for lower electronic states, in our DFT code, 3 runs (168 atoms): 336 to 480 s each on 16 vCPUs (AMD EPYC, Intel Xeon, Intel Xeon 6975P-C).", "r²SCAN single point, with a search for lower electronic states, in our DFT code, 3 runs (168 atoms): 41 to 52 s each on one H100.", "PBEsol single point, with a search for lower electronic states, in our DFT code, 2 runs (168 atoms): 23 s each on one H100.", "RPBE single point, with a search for lower electronic states, in our DFT code, 2 runs (168 atoms): 24 to 25 s each on one H100."]}